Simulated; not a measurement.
{"material": "amorphous Al₀.₉Si₀.₁O₁.₃₃N₀.₁₅ on GaN", "family": "amorphous insulators on GaN and silicon carbide", "design": {"channel": "GaN", "host": "Al", "guest": "Si", "share": 0.1, "nitrogen": 0.1}, "what": "one periodic stack of amorphous Al₀.₉Si₀.₁O₁.₃₃N₀.₁₅ and GaN(0001), with two interfaces", "formula": "Al46Ga120H18N128O76Si5", "method": "Quenched from the melt with the learned potential PET-MAD, and partly relaxed in r²SCAN with the channel's inner planes held. The barriers use this stack's line-up, HSE06 edges for the channel, and dielectric-dependent PBE0 edges for the vibrating glass. The channel is two mirrored halves, whose backs are capped with hydrogen and face each other across a gap.", "check_against_measurements": {"summary": "Barriers for holes were compared with 18 photoemission values from three groups, mostly of simple oxides on GaN. A change of insulator within one group's values was 0.63 eV off, against 1.03 eV for predicting no change, but among the metal oxides alone it was hardly better than predicting no change. Barriers for electrons failed the same check (1.6 eV off, no better than no change), and oxynitrides, the interface's own dipole and the other properties are unchecked.", "properties": {"barrier for holes": {"bar": "missed, with an error in a change of 0.63 eV, where 0.5 was allowed and predicting no change gives 1.03", "least_change_taken_as_resolved": "0.65 eV"}}, "failed": {"barrier for electrons": "an error in a change of 1.63 eV, against a bar of 0.50 and 1.60 for predicting no change"}}, "known_limit": "Against 12 measured cases on GaN and SiC, ten of this method's conduction edges were within about 0.8 eV, as often high as low. MgO's was about 3 eV too low, and that of an oxide of Al and Ti 1.5 eV too high. So a change in the barrier for electrons between insulators was no better than predicting none.", "caveats": ["By our own rule, a cell is partly crystallised if its cations' strongest Bragg peak is over half a perfect crystal's. Glassy ones have 0.15 to 0.4 of it, and some lie between.", "The hybrid's gaps of these glasses can miss those of real films by about 2 eV either way. Silica's is 9.9 eV against a measured 8.9 (Afanas'ev and Stesmans, 2000), and MgO's barriers on GaN are 2.3 eV for holes and 0.1 for electrons, against a measured 1.2 and 2.8 (Supardan and colleagues, 2019)."], "against_photoemission": "This very pair wasn't compared. In the check's Al₂O₃ on GaN, the insulator's conduction edge over the channel's valence edge is 0.13 eV above the median of 3 series of measurements (whose values span 0.8 eV), and the barrier for holes is within 0.1 eV of the median of 2 series of measurements (whose values span 0.8 eV). Nitrogen moves the valence edge, and this design may miss by another amount.", "quench_ps": 14.1, "partly_crystallised": false, "strongest_bragg_peak_of_the_cations": 0.264, "barriers_ev": {"electrons": 2.024, "holes": 1.404}, "r2scan_gap_at_one_k_point_ev": 1.024, "largest_force_left_ev_angstrom": 0.084, "structure_from_learned_potential": {"lattice_angstrom": [[9.567, 5.524, 0.0], [-9.567, 5.524, 0.0], [0.0, 0.0, 45.635]], "sites_fractional": [["Ga", 0.0044, 0.5086, 0.6188], ["Ga", 0.1813, 0.8421, 0.6175], ["Ga", 0.9929, 0.996, 0.6165], ["Ga", 0.1685, 0.3337, 0.615], ["Ga", 0.3281, 0.6638, 0.6165], ["Ga", 0.3346, 0.1687, 0.615], ["Ga", 0.5011, 0.5032, 0.6145], ["Ga", 0.6572, 0.8319, 0.6134], ["Ga", 0.5007, 0.0083, 0.6163], ["Ga", 0.6696, 0.3354, 0.6132], ["Ga", 0.8333, 0.6724, 0.6123], ["Ga", 0.8331, 0.1671, 0.611], ["N", 0.1664, 0.6687, 0.6014], ["N", 0.3369, 0.0067, 0.5999], ["N", 0.1599, 0.1623, 0.6019], ["N", 0.3343, 0.5001, 0.6003], ["N", 0.4928, 0.8352, 0.6018], ["N", 0.5047, 0.3388, 0.6008], ["N", 0.6639, 0.67, 0.5998], ["N", 0.829, 0.9967, 0.6004], ["N", 0.6673, 0.1692, 0.5997], ["N", 0.8371, 0.5047, 0.6008], ["N", 0.0062, 0.8378, 0.6026], ["N", 0.002, 0.3375, 0.6014], ["Ga", 0.1662, 0.6666, 0.5589], ["Ga", 0.3335, 0.0005, 0.5581], ["Ga", 0.1656, 0.1659, 0.5586], ["Ga", 0.3335, 0.5004, 0.558], ["Ga", 0.4978, 0.8334, 0.5585], ["Ga", 0.5005, 0.3341, 0.558], ["Ga", 0.6655, 0.6665, 0.5573], ["Ga", 0.8333, 0.999, 0.5575], ["Ga", 0.6655, 0.1664, 0.5573], ["Ga", 0.835, 0.5004, 0.5581], ["Ga", 0.0026, 0.8349, 0.5588], ["Ga", 0.0015, 0.3355, 0.5583], ["N", 0.0, 0.5, 0.5439], ["N", 0.1667, 0.8333, 0.5439], ["N", 0.0, 0.0, 0.5439], ["N", 0.1667, 0.3333, 0.5439], ["N", 0.3333, 0.6667, 0.5439], ["N", 0.3333, 0.1667, 0.5439], ["N", 0.5, 0.5, 0.5439], ["N", 0.6667, 0.8333, 0.5439], ["N", 0.5, 0.0, 0.5439], ["N", 0.6667, 0.3333, 0.5439], ["N", 0.8333, 0.6667, 0.5439], ["N", 0.8333, 0.1667, 0.5439], ["Ga", 0.0, 0.5, 0.501], ["Ga", 0.1667, 0.8333, 0.501], ["Ga", 0.0, 0.0, 0.501], ["Ga", 0.1667, 0.3333, 0.501], ["Ga", 0.3333, 0.6667, 0.501], ["Ga", 0.3333, 0.1667, 0.501], ["Ga", 0.5, 0.5, 0.501], ["Ga", 0.6667, 0.8333, 0.501], ["Ga", 0.5, 0.0, 0.501], ["Ga", 0.6667, 0.3333, 0.501], ["Ga", 0.8333, 0.6667, 0.501], ["Ga", 0.8333, 0.1667, 0.501], ["N", 0.1667, 0.6667, 0.487], ["N", 0.3333, 1.0, 0.487], ["N", 0.1667, 0.1667, 0.487], ["N", 0.3333, 0.5, 0.487], ["N", 0.5, 0.8333, 0.487], ["N", 0.5, 0.3333, 0.487], ["N", 0.6667, 0.6667, 0.487], ["N", 0.8333, 1.0, 0.487], ["N", 0.6667, 0.1667, 0.487], ["N", 0.8333, 0.5, 0.487], ["N", 0.0, 0.8333, 0.487], ["N", 1.0, 0.3333, 0.487], ["Ga", 0.1667, 0.6667, 0.4441], ["Ga", 0.3333, 1.0, 0.4441], ["Ga", 0.1667, 0.1667, 0.4441], ["Ga", 0.3333, 0.5, 0.4441], ["Ga", 0.5, 0.8333, 0.4441], ["Ga", 0.5, 0.3333, 0.4441], ["Ga", 0.6667, 0.6667, 0.4441], ["Ga", 0.8333, 1.0, 0.4441], ["Ga", 0.6667, 0.1667, 0.4441], ["Ga", 0.8333, 0.5, 0.4441], ["Ga", 0.0, 0.8333, 0.4441], ["Ga", 1.0, 0.3333, 0.4441], ["N", 0.0, 0.5, 0.4301], ["N", 0.1667, 0.8333, 0.4301], ["N", 0.0, 0.0, 0.4301], ["N", 0.1667, 0.3333, 0.4301], ["N", 0.3333, 0.6667, 0.4301], ["N", 0.3333, 0.1667, 0.4301], ["N", 0.5, 0.5, 0.4301], ["N", 0.6667, 0.8333, 0.4301], ["N", 0.5, 0.0, 0.4301], ["N", 0.6667, 0.3333, 0.4301], ["N", 0.8333, 0.6667, 0.4301], ["N", 0.8333, 0.1667, 0.4301], ["Ga", 0.0, 0.5, 0.3872], ["Ga", 0.1667, 0.8333, 0.3872], ["Ga", 0.0, 0.0, 0.3872], ["Ga", 0.1667, 0.3333, 0.3872], ["Ga", 0.3333, 0.6667, 0.3872], ["Ga", 0.3333, 0.1667, 0.3872], ["Ga", 0.5, 0.5, 0.3872], ["Ga", 0.6667, 0.8333, 0.3872], ["Ga", 0.5, 0.0, 0.3872], ["Ga", 0.6667, 0.3333, 0.3872], ["Ga", 0.8333, 0.6667, 0.3872], ["Ga", 0.8333, 0.1667, 0.3872], ["N", 0.1667, 0.6667, 0.3732], ["N", 0.3333, 1.0, 0.3732], ["N", 0.1667, 0.1667, 0.3732], ["N", 0.3333, 0.5, 0.3732], ["N", 0.5, 0.8333, 0.3732], ["N", 0.5, 0.3333, 0.3732], ["N", 0.6667, 0.6667, 0.3732], ["N", 0.8333, 1.0, 0.3732], ["N", 0.6667, 0.1667, 0.3732], ["N", 0.8333, 0.5, 0.3732], ["N", 0.0, 0.8333, 0.3732], ["N", 1.0, 0.3333, 0.3732], ["H", 0.3333, 1.0, 0.3508], ["H", 0.1667, 0.1667, 0.3508], ["H", 0.3333, 0.5, 0.3508], ["H", 0.5, 0.8333, 0.3508], ["H", 0.6667, 0.6667, 0.3508], ["H", 0.6667, 0.1667, 0.3508], ["H", 0.8333, 0.5, 0.3508], ["H", 0.0, 0.8333, 0.3508], ["H", 1.0, 0.3333, 0.3508], ["Ga", 0.0012, 0.5014, 0.0032], ["Ga", 0.166, 0.8319, 0.9999], ["Ga", 0.9954, 0.9944, 0.9988], ["Ga", 0.1738, 0.3401, 0.9999], ["Ga", 0.339, 0.6683, 0.0006], ["Ga", 0.3268, 0.16, 0.9968], ["Ga", 0.4997, 0.4957, 0.0005], ["Ga", 0.6691, 0.8306, 0.0011], ["Ga", 0.5068, 0.003, 0.0016], ["Ga", 0.6657, 0.3273, 0.0021], ["Ga", 0.8285, 0.661, 0.9997], ["Ga", 0.8386, 0.173, 0.0011], ["N", 0.1718, 0.6691, 0.0138], ["N", 0.3347, 0.9973, 0.013], ["N", 0.1622, 0.1659, 0.0123], ["N", 0.3366, 0.5023, 0.0149], ["N", 0.5039, 0.8341, 0.0145], ["N", 0.4948, 0.3236, 0.0139], ["N", 0.6671, 0.665, 0.0149], ["N", 0.8341, 0.0016, 0.0131], ["N", 0.6708, 0.1667, 0.0158], ["N", 0.8318, 0.4976, 0.0149], ["N", 0.9978, 0.8297, 0.0139], ["N", 0.0074, 0.3373, 0.015], ["Ga", 0.1683, 0.6679, 0.0571], ["Ga", 0.3335, 0.0003, 0.0563], ["Ga", 0.1664, 0.1667, 0.0559], ["Ga", 0.3338, 0.5002, 0.0572], ["Ga", 0.5006, 0.8334, 0.0572], ["Ga", 0.4984, 0.3314, 0.0566], ["Ga", 0.6667, 0.6662, 0.0572], ["Ga", 0.8339, 0.0004, 0.0567], ["Ga", 0.6673, 0.1668, 0.0579], ["Ga", 0.8327, 0.5, 0.0575], ["Ga", 0.9996, 0.8329, 0.0567], ["Ga", 0.0016, 0.3337, 0.0575], ["N", 0.0, 0.5, 0.0709], ["N", 0.1667, 0.8333, 0.0709], ["N", 0.0, 0.0, 0.0709], ["N", 0.1667, 0.3333, 0.0709], ["N", 0.3333, 0.6667, 0.0709], ["N", 0.3333, 0.1667, 0.0709], ["N", 0.5, 0.5, 0.0709], ["N", 0.6667, 0.8333, 0.0709], ["N", 0.5, 0.0, 0.0709], ["N", 0.6667, 0.3333, 0.0709], ["N", 0.8333, 0.6667, 0.0709], ["N", 0.8333, 0.1667, 0.0709], ["Ga", 0.0, 0.5, 0.1138], ["Ga", 0.1667, 0.8333, 0.1138], ["Ga", 0.0, 0.0, 0.1138], ["Ga", 0.1667, 0.3333, 0.1138], ["Ga", 0.3333, 0.6667, 0.1138], ["Ga", 0.3333, 0.1667, 0.1138], ["Ga", 0.5, 0.5, 0.1138], ["Ga", 0.6667, 0.8333, 0.1138], ["Ga", 0.5, 0.0, 0.1138], ["Ga", 0.6667, 0.3333, 0.1138], ["Ga", 0.8333, 0.6667, 0.1138], ["Ga", 0.8333, 0.1667, 0.1138], ["N", 0.1667, 0.6667, 0.1279], ["N", 0.3333, 1.0, 0.1279], ["N", 0.1667, 0.1667, 0.1279], ["N", 0.3333, 0.5, 0.1279], ["N", 0.5, 0.8333, 0.1279], ["N", 0.5, 0.3333, 0.1279], ["N", 0.6667, 0.6667, 0.1279], ["N", 0.8333, 1.0, 0.1279], ["N", 0.6667, 0.1667, 0.1279], ["N", 0.8333, 0.5, 0.1279], ["N", 0.0, 0.8333, 0.1279], ["N", 1.0, 0.3333, 0.1279], ["Ga", 0.1667, 0.6667, 0.1707], ["Ga", 0.3333, 1.0, 0.1707], ["Ga", 0.1667, 0.1667, 0.1707], ["Ga", 0.3333, 0.5, 0.1707], ["Ga", 0.5, 0.8333, 0.1707], ["Ga", 0.5, 0.3333, 0.1707], ["Ga", 0.6667, 0.6667, 0.1707], ["Ga", 0.8333, 1.0, 0.1707], ["Ga", 0.6667, 0.1667, 0.1707], ["Ga", 0.8333, 0.5, 0.1707], ["Ga", 0.0, 0.8333, 0.1707], ["Ga", 1.0, 0.3333, 0.1707], ["N", 0.0, 0.5, 0.1848], ["N", 0.1667, 0.8333, 0.1848], ["N", 0.0, 0.0, 0.1848], ["N", 0.1667, 0.3333, 0.1848], ["N", 0.3333, 0.6667, 0.1848], ["N", 0.3333, 0.1667, 0.1848], ["N", 0.5, 0.5, 0.1848], ["N", 0.6667, 0.8333, 0.1848], ["N", 0.5, 0.0, 0.1848], ["N", 0.6667, 0.3333, 0.1848], ["N", 0.8333, 0.6667, 0.1848], ["N", 0.8333, 0.1667, 0.1848], ["Ga", 0.0, 0.5, 0.2276], ["Ga", 0.1667, 0.8333, 0.2276], ["Ga", 0.0, 0.0, 0.2276], ["Ga", 0.1667, 0.3333, 0.2276], ["Ga", 0.3333, 0.6667, 0.2276], ["Ga", 0.3333, 0.1667, 0.2276], ["Ga", 0.5, 0.5, 0.2276], ["Ga", 0.6667, 0.8333, 0.2276], ["Ga", 0.5, 0.0, 0.2276], ["Ga", 0.6667, 0.3333, 0.2276], ["Ga", 0.8333, 0.6667, 0.2276], ["Ga", 0.8333, 0.1667, 0.2276], ["N", 0.1667, 0.6667, 0.2417], ["N", 0.3333, 1.0, 0.2417], ["N", 0.1667, 0.1667, 0.2417], ["N", 0.3333, 0.5, 0.2417], ["N", 0.5, 0.8333, 0.2417], ["N", 0.5, 0.3333, 0.2417], ["N", 0.6667, 0.6667, 0.2417], ["N", 0.8333, 1.0, 0.2417], ["N", 0.6667, 0.1667, 0.2417], ["N", 0.8333, 0.5, 0.2417], ["N", 0.0, 0.8333, 0.2417], ["N", 1.0, 0.3333, 0.2417], ["H", 0.3333, 1.0, 0.264], ["H", 0.1667, 0.1667, 0.264], ["H", 0.3333, 0.5, 0.264], ["H", 0.5, 0.8333, 0.264], ["H", 0.6667, 0.6667, 0.264], ["H", 0.6667, 0.1667, 0.264], ["H", 0.8333, 0.5, 0.264], ["H", 0.0, 0.8333, 0.264], ["H", 1.0, 0.3333, 0.264], ["Al", 0.9293, 0.2124, 0.8945], ["Al", 0.9567, 0.0507, 0.7366], ["N", 0.9424, 0.2051, 0.7515], ["Si", 0.1012, 0.7521, 0.677], ["O", 0.1754, 0.4315, 0.7102], ["O", 0.5146, 0.0538, 0.6552], ["Al", 0.2394, 0.4445, 0.8008], ["Al", 0.3445, 0.7658, 0.7923], ["O", 0.6332, 0.0682, 0.7509], ["O", 0.6737, 0.8262, 0.9585], ["O", 0.5977, 0.444, 0.8], ["O", 0.0424, 0.1166, 0.8029], ["O", 0.712, 0.7417, 0.7011], ["Si", 0.927, 0.7191, 0.7779], ["Al", 0.0183, 0.3725, 0.9474], ["O", 0.0092, 0.5186, 0.9618], ["Al", 0.7866, 0.9896, 0.6689], ["Al", 0.5326, 0.8518, 0.9466], ["O", 0.6609, 0.3165, 0.9606], ["O", 0.3629, 0.9368, 0.7739], ["O", 0.1207, 0.807, 0.9587], ["Al", 0.6795, 0.7243, 0.7405], ["Al", 0.0818, 0.5547, 0.8892], ["O", 0.1423, 0.6729, 0.7016], ["O", 0.5125, 0.869, 0.9097], ["O", 0.2748, 0.0809, 0.8024], ["O", 0.5556, 0.7785, 0.8596], ["O", 0.535, 0.1411, 0.9113], ["O", 0.0745, 0.7695, 0.7598], ["O", 0.3121, 0.1969, 0.892], ["O", 0.5308, 0.8589, 0.8002], ["O", 0.9608, 0.9367, 0.9579], ["O", 0.8315, 0.0413, 0.7057], ["N", 0.7616, 0.1308, 0.9114], ["Al", 0.5917, 0.5591, 0.8967], ["O", 0.9399, 0.2447, 0.8568], ["Al", 0.8637, 0.7963, 0.6781], ["O", 0.1238, 0.0796, 0.7333], ["O", 0.7916, 0.6775, 0.7598], ["O", 0.0359, 0.1479, 0.9046], ["Al", 0.3469, 0.3396, 0.6686], ["O", 0.5646, 0.7937, 0.747], ["Al", 0.9773, 0.6449, 0.9466], ["O", 0.9989, 0.4179, 0.6596], ["Al", 0.3698, 0.5237, 0.9448], ["O", 0.0116, 0.8124, 0.6933], ["O", 0.8055, 0.1397, 0.6523], ["Si", 0.387, 0.9702, 0.6785], ["Al", 0.2075, 0.1673, 0.8197], ["O", 0.3539, 0.0564, 0.7031], ["O", 0.4407, 0.8841, 0.6992], ["O", 0.3876, 0.6869, 0.9599], ["O", 0.985, 0.6456, 0.9071], ["N", 0.8083, 0.6347, 0.9568], ["Al", 0.5581, 0.4014, 0.7605], ["O", 0.3194, 0.353, 0.822], ["O", 0.5899, 0.2084, 0.7971], ["Al", 0.4834, 0.244, 0.8924], ["Al", 0.5034, 0.4105, 0.8328], ["Al", 0.5991, 0.0407, 0.8919], ["O", 0.2374, 0.4123, 0.7623], ["O", 0.1964, 0.3432, 0.6558], ["Al", 0.2038, 0.9131, 0.7892], ["O", 0.5637, 0.0119, 0.9626], ["O", 0.4529, 0.5869, 0.9081], ["Al", 0.4263, 0.7177, 0.8876], ["Al", 0.1368, 0.0959, 0.8871], ["O", 0.5257, 0.5268, 0.7453], ["Al", 0.935, 0.1805, 0.7912], ["Al", 0.8345, 0.4324, 0.728], ["Al", 0.1243, 0.9606, 0.944], ["O", 0.7926, 0.8833, 0.8364], ["O", 0.2888, 0.6975, 0.7526], ["Al", 0.6103, 0.1913, 0.8344], ["O", 0.6374, 0.831, 0.6556], ["Al", 0.5001, 0.1059, 0.7665], ["O", 0.3509, 0.2027, 0.6534], ["Al", 0.8274, 0.2909, 0.6689], ["Al", 0.7823, 0.1406, 0.7287], ["Al", 0.5519, 0.6708, 0.6767], ["Al", 0.6811, 0.1767, 0.9411], ["Al", 0.0347, 0.6698, 0.8309], ["O", 0.4918, 0.5095, 0.657], ["N", 0.5905, 0.0436, 0.8529], ["O", 0.1031, 0.0548, 0.8496], ["O", 0.2631, 0.0996, 0.9599], ["Al", 0.1719, 0.4783, 0.6729], ["O", 0.9668, 0.7524, 0.8558], ["O", 0.7673, 0.0585, 0.8024], ["O", 0.777, 0.658, 0.6524], ["N", 0.2379, 0.8684, 0.6576], ["Al", 0.6387, 0.937, 0.8314], ["O", 0.5947, 0.559, 0.8574], ["Al", 0.6966, 0.7488, 0.8601], ["O", 0.999, 0.854, 0.8002], ["O", 0.1939, 0.7774, 0.8124], ["Al", 0.7399, 0.4039, 0.7965], ["O", 0.5323, 0.2844, 0.853], ["O", 0.596, 0.4154, 0.9098], ["O", 0.0007, 0.4883, 0.7454], ["O", 0.7975, 0.3355, 0.8258], ["O", 0.7217, 0.3979, 0.7576], ["O", 0.3025, 0.6263, 0.6554], ["O", 0.3464, 0.3243, 0.7073], ["O", 0.1868, 0.4008, 0.9591], ["Al", 0.817, 0.5352, 0.6667], ["O", 0.0401, 0.357, 0.8071], ["Si", 0.9481, 0.76, 0.8904], ["Al", 0.2992, 0.154, 0.7224], ["O", 0.9178, 0.9527, 0.6569], ["Al", 0.4226, 0.7636, 0.7246], ["N", 0.778, 0.7364, 0.8991], ["O", 0.0179, 0.3965, 0.9096], ["O", 0.7983, 0.279, 0.7073], ["O", 0.8132, 0.5334, 0.7036], ["O", 0.8983, 0.5889, 0.8009], ["Al", 0.6351, 0.4552, 0.9481], ["Al", 0.0812, 0.3801, 0.7425], ["Al", 0.1282, 0.6683, 0.739], ["O", 0.0698, 0.9142, 0.9053], ["Si", 0.9558, 0.3712, 0.8372], ["O", 0.31, 0.6115, 0.8101], ["O", 0.811, 0.9193, 0.757], ["O", 0.441, 0.2217, 0.7508], ["N", 0.0285, 0.5291, 0.8517], ["N", 0.4921, 0.4785, 0.9602], ["Al", 0.9635, 0.9583, 0.8241], ["O", 0.4284, 0.624, 0.7056], ["O", 0.9929, 0.6353, 0.6526], ["Al", 0.3519, 0.4663, 0.7279], ["Al", 0.6609, 0.9382, 0.7718], ["Al", 0.8012, 0.7954, 0.9417], ["O", 0.7304, 0.3627, 0.6533], ["O", 0.8599, 0.236, 0.963], ["O", 0.2553, 0.6607, 0.8934]]}, "structure_after_r2scan": {"lattice_angstrom": [[9.567, 5.524, 0.0], [-9.567, 5.524, 0.0], [0.0, 0.0, 45.635]], "sites_fractional": [["Ga", 0.0039, 0.5078, 0.6187], ["Ga", 0.1805, 0.8407, 0.6175], ["Ga", 0.9921, 0.995, 0.6164], ["Ga", 0.1681, 0.333, 0.6149], ["Ga", 0.3271, 0.6626, 0.6163], ["Ga", 0.3339, 0.1676, 0.6148], ["Ga", 0.5005, 0.5024, 0.6145], ["Ga", 0.6567, 0.831, 0.6134], ["Ga", 0.4998, 0.0068, 0.6162], ["Ga", 0.6689, 0.3341, 0.6132], ["Ga", 0.8325, 0.6709, 0.6123], ["Ga", 0.8329, 0.1663, 0.611], ["N", 0.1654, 0.6678, 0.6012], ["N", 0.3365, 0.0056, 0.5999], ["N", 0.1592, 0.1615, 0.6018], ["N", 0.334, 0.4992, 0.6002], ["N", 0.4925, 0.8345, 0.6017], ["N", 0.5044, 0.3382, 0.6007], ["N", 0.6634, 0.6693, 0.5998], ["N", 0.8284, 0.9959, 0.6003], ["N", 0.6668, 0.1682, 0.5997], ["N", 0.8365, 0.5037, 0.6007], ["N", 0.0051, 0.8366, 0.6025], ["N", 0.0017, 0.3367, 0.6014], ["Ga", 0.1661, 0.6666, 0.5589], ["Ga", 0.3336, 0.0004, 0.5581], ["Ga", 0.1654, 0.1659, 0.5587], ["Ga", 0.3335, 0.5004, 0.5581], ["Ga", 0.4976, 0.8334, 0.5586], ["Ga", 0.5006, 0.3342, 0.558], ["Ga", 0.6654, 0.6665, 0.5574], ["Ga", 0.8332, 0.999, 0.5575], ["Ga", 0.6654, 0.1662, 0.5574], ["Ga", 0.835, 0.5004, 0.5581], ["Ga", 0.0025, 0.8348, 0.5589], ["Ga", 0.0015, 0.3355, 0.5584], ["N", 0.0, 0.5, 0.5439], ["N", 0.1667, 0.8333, 0.5439], ["N", 0.0, 0.0, 0.5439], ["N", 0.1667, 0.3333, 0.5439], ["N", 0.3333, 0.6667, 0.5439], ["N", 0.3333, 0.1667, 0.5439], ["N", 0.5, 0.5, 0.5439], ["N", 0.6667, 0.8333, 0.5439], ["N", 0.5, 0.0, 0.5439], ["N", 0.6667, 0.3333, 0.5439], ["N", 0.8333, 0.6667, 0.5439], ["N", 0.8333, 0.1667, 0.5439], ["Ga", 0.0, 0.5, 0.501], ["Ga", 0.1667, 0.8333, 0.501], ["Ga", 0.0, 0.0, 0.501], ["Ga", 0.1667, 0.3333, 0.501], ["Ga", 0.3333, 0.6667, 0.501], ["Ga", 0.3333, 0.1667, 0.501], ["Ga", 0.5, 0.5, 0.501], ["Ga", 0.6667, 0.8333, 0.501], ["Ga", 0.5, 0.0, 0.501], ["Ga", 0.6667, 0.3333, 0.501], ["Ga", 0.8333, 0.6667, 0.501], ["Ga", 0.8333, 0.1667, 0.501], ["N", 0.1667, 0.6667, 0.487], ["N", 0.3333, 1.0, 0.487], ["N", 0.1667, 0.1667, 0.487], ["N", 0.3333, 0.5, 0.487], ["N", 0.5, 0.8333, 0.487], ["N", 0.5, 0.3333, 0.487], ["N", 0.6667, 0.6667, 0.487], ["N", 0.8333, 1.0, 0.487], ["N", 0.6667, 0.1667, 0.487], ["N", 0.8333, 0.5, 0.487], ["N", 0.0, 0.8333, 0.487], ["N", 1.0, 0.3333, 0.487], ["Ga", 0.1667, 0.6667, 0.4441], ["Ga", 0.3333, 1.0, 0.4441], ["Ga", 0.1667, 0.1667, 0.4441], ["Ga", 0.3333, 0.5, 0.4441], ["Ga", 0.5, 0.8333, 0.4441], ["Ga", 0.5, 0.3333, 0.4441], ["Ga", 0.6667, 0.6667, 0.4441], ["Ga", 0.8333, 1.0, 0.4441], ["Ga", 0.6667, 0.1667, 0.4441], ["Ga", 0.8333, 0.5, 0.4441], ["Ga", 0.0, 0.8333, 0.4441], ["Ga", 1.0, 0.3333, 0.4441], ["N", 0.0, 0.5, 0.4301], ["N", 0.1667, 0.8333, 0.4301], ["N", 0.0, 0.0, 0.4301], ["N", 0.1667, 0.3333, 0.4301], ["N", 0.3333, 0.6667, 0.4301], ["N", 0.3333, 0.1667, 0.4301], ["N", 0.5, 0.5, 0.4301], ["N", 0.6667, 0.8333, 0.4301], ["N", 0.5, 0.0, 0.4301], ["N", 0.6667, 0.3333, 0.4301], ["N", 0.8333, 0.6667, 0.4301], ["N", 0.8333, 0.1667, 0.4301], ["Ga", 0.0, 0.5, 0.3872], ["Ga", 0.1667, 0.8333, 0.3872], ["Ga", 0.0, 0.0, 0.3872], ["Ga", 0.1667, 0.3333, 0.3872], ["Ga", 0.3333, 0.6667, 0.3872], ["Ga", 0.3333, 0.1667, 0.3872], ["Ga", 0.5, 0.5, 0.3872], ["Ga", 0.6667, 0.8333, 0.3872], ["Ga", 0.5, 0.0, 0.3872], ["Ga", 0.6667, 0.3333, 0.3872], ["Ga", 0.8333, 0.6667, 0.3872], ["Ga", 0.8333, 0.1667, 0.3872], ["N", 0.1667, 0.6667, 0.3732], ["N", 0.3333, 1.0, 0.3732], ["N", 0.1667, 0.1667, 0.3732], ["N", 0.3333, 0.5, 0.3732], ["N", 0.5, 0.8333, 0.3732], ["N", 0.5, 0.3333, 0.3732], ["N", 0.6667, 0.6667, 0.3732], ["N", 0.8333, 1.0, 0.3732], ["N", 0.6667, 0.1667, 0.3732], ["N", 0.8333, 0.5, 0.3732], ["N", 0.0, 0.8333, 0.3732], ["N", 1.0, 0.3333, 0.3732], ["H", 0.3333, 1.0, 0.3508], ["H", 0.1667, 0.1667, 0.3508], ["H", 0.3333, 0.5, 0.3508], ["H", 0.5, 0.8333, 0.3508], ["H", 0.6667, 0.6667, 0.3508], ["H", 0.6667, 0.1667, 0.3508], ["H", 0.8333, 0.5, 0.3508], ["H", 0.0, 0.8333, 0.3508], ["H", 1.0, 0.3333, 0.3508], ["Ga", 0.0012, 0.5013, 0.003], ["Ga", 0.1656, 0.832, 0.9995], ["Ga", 0.9952, 0.9941, 0.9984], ["Ga", 0.1733, 0.3397, 0.9996], ["Ga", 0.3388, 0.6677, 0.0004], ["Ga", 0.3266, 0.1602, 0.9964], ["Ga", 0.4996, 0.4953, 1.0], ["Ga", 0.6686, 0.8305, 0.0007], ["Ga", 0.5067, 0.0024, 0.0014], ["Ga", 0.6662, 0.3265, 0.0016], ["Ga", 0.8285, 0.6608, 0.9993], ["Ga", 0.8387, 0.1728, 0.0011], ["N", 0.1719, 0.6693, 0.0137], ["N", 0.3348, 0.9971, 0.0128], ["N", 0.1619, 0.1658, 0.0122], ["N", 0.3365, 0.5018, 0.0148], ["N", 0.5038, 0.8335, 0.0144], ["N", 0.4956, 0.3236, 0.0137], ["N", 0.6672, 0.6652, 0.0146], ["N", 0.834, 0.0011, 0.013], ["N", 0.6707, 0.1663, 0.0158], ["N", 0.8319, 0.4974, 0.0147], ["N", 0.9978, 0.8299, 0.0139], ["N", 0.0076, 0.3378, 0.0151], ["Ga", 0.1683, 0.668, 0.0569], ["Ga", 0.3335, 0.0002, 0.0561], ["Ga", 0.1662, 0.1667, 0.0558], ["Ga", 0.3337, 0.5001, 0.0571], ["Ga", 0.5006, 0.8333, 0.0571], ["Ga", 0.4985, 0.3313, 0.0564], ["Ga", 0.6668, 0.6662, 0.057], ["Ga", 0.8339, 0.0002, 0.0565], ["Ga", 0.6672, 0.1669, 0.0578], ["Ga", 0.8326, 0.5, 0.0573], ["Ga", 0.9994, 0.8328, 0.0566], ["Ga", 0.0017, 0.3338, 0.0574], ["N", 0.0, 0.5, 0.0709], ["N", 0.1667, 0.8333, 0.0709], ["N", 0.0, 0.0, 0.0709], ["N", 0.1667, 0.3333, 0.0709], ["N", 0.3333, 0.6667, 0.0709], ["N", 0.3333, 0.1667, 0.0709], ["N", 0.5, 0.5, 0.0709], ["N", 0.6667, 0.8333, 0.0709], ["N", 0.5, 0.0, 0.0709], ["N", 0.6667, 0.3333, 0.0709], ["N", 0.8333, 0.6667, 0.0709], ["N", 0.8333, 0.1667, 0.0709], ["Ga", 0.0, 0.5, 0.1138], ["Ga", 0.1667, 0.8333, 0.1138], ["Ga", 0.0, 0.0, 0.1138], ["Ga", 0.1667, 0.3333, 0.1138], ["Ga", 0.3333, 0.6667, 0.1138], ["Ga", 0.3333, 0.1667, 0.1138], ["Ga", 0.5, 0.5, 0.1138], ["Ga", 0.6667, 0.8333, 0.1138], ["Ga", 0.5, 0.0, 0.1138], ["Ga", 0.6667, 0.3333, 0.1138], ["Ga", 0.8333, 0.6667, 0.1138], ["Ga", 0.8333, 0.1667, 0.1138], ["N", 0.1667, 0.6667, 0.1279], ["N", 0.3333, 1.0, 0.1279], ["N", 0.1667, 0.1667, 0.1279], ["N", 0.3333, 0.5, 0.1279], ["N", 0.5, 0.8333, 0.1279], ["N", 0.5, 0.3333, 0.1279], ["N", 0.6667, 0.6667, 0.1279], ["N", 0.8333, 1.0, 0.1279], ["N", 0.6667, 0.1667, 0.1279], ["N", 0.8333, 0.5, 0.1279], ["N", 0.0, 0.8333, 0.1279], ["N", 1.0, 0.3333, 0.1279], ["Ga", 0.1667, 0.6667, 0.1707], ["Ga", 0.3333, 1.0, 0.1707], ["Ga", 0.1667, 0.1667, 0.1707], ["Ga", 0.3333, 0.5, 0.1707], ["Ga", 0.5, 0.8333, 0.1707], ["Ga", 0.5, 0.3333, 0.1707], ["Ga", 0.6667, 0.6667, 0.1707], ["Ga", 0.8333, 1.0, 0.1707], ["Ga", 0.6667, 0.1667, 0.1707], ["Ga", 0.8333, 0.5, 0.1707], ["Ga", 0.0, 0.8333, 0.1707], ["Ga", 1.0, 0.3333, 0.1707], ["N", 0.0, 0.5, 0.1848], ["N", 0.1667, 0.8333, 0.1848], ["N", 0.0, 0.0, 0.1848], ["N", 0.1667, 0.3333, 0.1848], ["N", 0.3333, 0.6667, 0.1848], ["N", 0.3333, 0.1667, 0.1848], ["N", 0.5, 0.5, 0.1848], ["N", 0.6667, 0.8333, 0.1848], ["N", 0.5, 0.0, 0.1848], ["N", 0.6667, 0.3333, 0.1848], ["N", 0.8333, 0.6667, 0.1848], ["N", 0.8333, 0.1667, 0.1848], ["Ga", 0.0, 0.5, 0.2276], ["Ga", 0.1667, 0.8333, 0.2276], ["Ga", 0.0, 0.0, 0.2276], ["Ga", 0.1667, 0.3333, 0.2276], ["Ga", 0.3333, 0.6667, 0.2276], ["Ga", 0.3333, 0.1667, 0.2276], ["Ga", 0.5, 0.5, 0.2276], ["Ga", 0.6667, 0.8333, 0.2276], ["Ga", 0.5, 0.0, 0.2276], ["Ga", 0.6667, 0.3333, 0.2276], ["Ga", 0.8333, 0.6667, 0.2276], ["Ga", 0.8333, 0.1667, 0.2276], ["N", 0.1667, 0.6667, 0.2417], ["N", 0.3333, 1.0, 0.2417], ["N", 0.1667, 0.1667, 0.2417], ["N", 0.3333, 0.5, 0.2417], ["N", 0.5, 0.8333, 0.2417], ["N", 0.5, 0.3333, 0.2417], ["N", 0.6667, 0.6667, 0.2417], ["N", 0.8333, 1.0, 0.2417], ["N", 0.6667, 0.1667, 0.2417], ["N", 0.8333, 0.5, 0.2417], ["N", 0.0, 0.8333, 0.2417], ["N", 1.0, 0.3333, 0.2417], ["H", 0.3333, 1.0, 0.264], ["H", 0.1667, 0.1667, 0.264], ["H", 0.3333, 0.5, 0.264], ["H", 0.5, 0.8333, 0.264], ["H", 0.6667, 0.6667, 0.264], ["H", 0.6667, 0.1667, 0.264], ["H", 0.8333, 0.5, 0.264], ["H", 0.0, 0.8333, 0.264], ["H", 1.0, 0.3333, 0.264], ["Al", 0.9254, 0.2066, 0.8949], ["Al", 0.9544, 0.0479, 0.737], ["N", 0.9392, 0.2019, 0.7515], ["Si", 0.1003, 0.7504, 0.677], ["O", 0.1723, 0.4279, 0.7102], ["O", 0.5131, 0.0519, 0.6551], ["Al", 0.2369, 0.4406, 0.8009], ["Al", 0.3409, 0.7613, 0.7922], ["O", 0.6298, 0.0649, 0.7509], ["O", 0.6707, 0.8221, 0.9583], ["O", 0.5951, 0.4413, 0.7997], ["O", 0.0388, 0.1121, 0.8026], ["O", 0.709, 0.7388, 0.701], ["Si", 0.9238, 0.7153, 0.7777], ["Al", 0.0166, 0.3711, 0.9472], ["O", 0.0084, 0.5175, 0.9617], ["Al", 0.7844, 0.9875, 0.6691], ["Al", 0.5312, 0.8498, 0.9462], ["O", 0.6612, 0.3137, 0.9603], ["O", 0.3592, 0.9323, 0.7736], ["O", 0.1183, 0.8058, 0.9586], ["Al", 0.6778, 0.7224, 0.7407], ["Al", 0.076, 0.5489, 0.8889], ["O", 0.141, 0.6715, 0.7017], ["O", 0.5048, 0.865, 0.9095], ["O", 0.271, 0.0767, 0.8022], ["O", 0.5522, 0.775, 0.8598], ["O", 0.5397, 0.1418, 0.9109], ["O", 0.0713, 0.7659, 0.7596], ["O", 0.3127, 0.1911, 0.8915], ["O", 0.5271, 0.8536, 0.8002], ["O", 0.9578, 0.9339, 0.9578], ["O", 0.8293, 0.0387, 0.7057], ["N", 0.7598, 0.1182, 0.9121], ["Al", 0.589, 0.5556, 0.8964], ["O", 0.9356, 0.2411, 0.8573], ["Al", 0.8606, 0.7935, 0.6781], ["O", 0.1212, 0.0774, 0.7331], ["O", 0.7889, 0.6735, 0.7594], ["O", 0.0406, 0.151, 0.9043], ["Al", 0.3463, 0.3375, 0.6687], ["O", 0.5618, 0.7906, 0.7468], ["Al", 0.9765, 0.6432, 0.9462], ["O", 0.9974, 0.4149, 0.6594], ["Al", 0.3684, 0.521, 0.9445], ["O", 0.009, 0.8096, 0.6928], ["O", 0.8041, 0.1373, 0.6521], ["Si", 0.386, 0.9687, 0.6786], ["Al", 0.2041, 0.1634, 0.8194], ["O", 0.3514, 0.0547, 0.7028], ["O", 0.4389, 0.8817, 0.6992], ["O", 0.387, 0.6845, 0.9598], ["O", 0.9823, 0.6432, 0.907], ["N", 0.8064, 0.6317, 0.9565], ["Al", 0.5557, 0.3986, 0.7604], ["O", 0.3171, 0.3492, 0.8219], ["O", 0.586, 0.2044, 0.797], ["Al", 0.485, 0.2414, 0.8919], ["Al", 0.5012, 0.4069, 0.8325], ["Al", 0.6003, 0.0377, 0.8917], ["O", 0.235, 0.409, 0.7623], ["O", 0.1963, 0.3419, 0.6556], ["Al", 0.201, 0.9093, 0.7893], ["O", 0.5621, 0.0092, 0.9625], ["O", 0.4504, 0.5832, 0.908], ["Al", 0.4222, 0.7138, 0.8876], ["Al", 0.1372, 0.0946, 0.8866], ["O", 0.5232, 0.5239, 0.7451], ["Al", 0.9314, 0.1769, 0.7913], ["Al", 0.8316, 0.4288, 0.7282], ["Al", 0.1214, 0.9591, 0.9436], ["O", 0.7885, 0.8786, 0.836], ["O", 0.2859, 0.6931, 0.7525], ["Al", 0.6096, 0.188, 0.8342], ["O", 0.6356, 0.8283, 0.6554], ["Al", 0.4961, 0.1018, 0.7666], ["O", 0.3509, 0.202, 0.6529], ["Al", 0.8263, 0.2883, 0.669], ["Al", 0.7789, 0.1371, 0.7288], ["Al", 0.5497, 0.6687, 0.6769], ["Al", 0.6824, 0.1726, 0.9407], ["Al", 0.0304, 0.6658, 0.8307], ["O", 0.4898, 0.5081, 0.6568], ["N", 0.5882, 0.0401, 0.8529], ["O", 0.0995, 0.0515, 0.8495], ["O", 0.2594, 0.098, 0.9598], ["Al", 0.17, 0.4756, 0.673], ["O", 0.9637, 0.7497, 0.8557], ["O", 0.7636, 0.0544, 0.8022], ["O", 0.7761, 0.6549, 0.6523], ["N", 0.2371, 0.8669, 0.6575], ["Al", 0.6355, 0.9334, 0.8312], ["O", 0.5915, 0.556, 0.8571], ["Al", 0.6931, 0.7456, 0.8599], ["O", 0.9954, 0.8497, 0.8001], ["O", 0.1899, 0.7726, 0.8122], ["Al", 0.7368, 0.3999, 0.7964], ["O", 0.5333, 0.2834, 0.8528], ["O", 0.5954, 0.4132, 0.9094], ["O", 0.9981, 0.4852, 0.7453], ["O", 0.7953, 0.3297, 0.825], ["O", 0.7186, 0.3942, 0.7575], ["O", 0.2984, 0.623, 0.6549], ["O", 0.3446, 0.3219, 0.7072], ["O", 0.1853, 0.3989, 0.9589], ["Al", 0.8174, 0.5332, 0.6668], ["O", 0.0385, 0.3529, 0.8074], ["Si", 0.9449, 0.757, 0.8902], ["Al", 0.2971, 0.1517, 0.7225], ["O", 0.914, 0.9489, 0.6564], ["Al", 0.4197, 0.7604, 0.7245], ["N", 0.775, 0.7327, 0.8989], ["O", 0.0091, 0.3912, 0.9096], ["O", 0.7966, 0.2762, 0.7073], ["O", 0.812, 0.5302, 0.7036], ["O", 0.8949, 0.5847, 0.8006], ["Al", 0.6336, 0.4507, 0.9476], ["Al", 0.0786, 0.3771, 0.7427], ["Al", 0.1256, 0.6648, 0.7391], ["O", 0.0666, 0.9116, 0.905], ["Si", 0.9529, 0.367, 0.8373], ["O", 0.3062, 0.6073, 0.8101], ["O", 0.8077, 0.9152, 0.7567], ["O", 0.4389, 0.2188, 0.7506], ["N", 0.0221, 0.5248, 0.8516], ["N", 0.4904, 0.4743, 0.9598], ["Al", 0.9599, 0.9542, 0.8239], ["O", 0.4245, 0.6205, 0.7054], ["O", 0.9927, 0.634, 0.6524], ["Al", 0.3495, 0.4635, 0.7281], ["Al", 0.6574, 0.9342, 0.7718], ["Al", 0.7985, 0.7918, 0.9414], ["O", 0.731, 0.3612, 0.653], ["O", 0.8603, 0.2353, 0.9631], ["O", 0.25, 0.6512, 0.8932]]}, "definitions": "The barrier for holes is the channel's valence edge less the insulator's, and that for electrons is the insulator's conduction edge less the channel's. By our own rule, the glass's valence edge passes over one filled level for every 20 anions, which in oxides usually puts it 0.2 to 0.7 eV under the highest, and with nitrogen can put it further. Its conduction edge passes over up to as many empty levels that are spread over fewer than ten atoms.", "run_times": ["r²SCAN and HSE06 on the channel's crystal (4 atoms): 11 s on 16 vCPUs (Intel Xeon).", "melt, quench and vibrations of the glass with PET-MAD, 6 runs (124 atoms): 2,139 to 3,249 s each on 4 vCPUs (AMD EPYC).", "r²SCAN relaxation of the glass in the DFT code, 6 runs (124 atoms): 115 to 525 s each on 16 vCPUs (AMD EPYC, Intel Xeon).", "levels of the glass in the DFT code, once with HSE06 and twice with dielectric-dependent PBE0, 6 runs (124 atoms): 134 to 297 s each on 16 vCPUs (AMD EPYC).", "melt and quench of the insulator on the channel with PET-MAD, 10 runs (303 atoms): 1,442 to 3,400 s each on 16 vCPUs (AMD EPYC).", "r²SCAN relaxation of the stack in the DFT code, 10 runs (393 atoms): 274 to 1,397 s each on 16 vCPUs (AMD EPYC, Intel Xeon)."]}